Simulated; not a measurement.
{"formula": "SrCaNi", "space_group": "P2_1/m", "property": "orbital make-up of the electronic states", "method": {"name": "r²SCAN+rVV10, with Löwdin's projections of the states", "program": "our DFT code", "known_error": "In our tests on 61 crystals, our DFT code and VASP agreed within 0.05 eV on a centre and 1 point on a share nine times in ten, but another choice of orbitals often changes a share by 10 to 60% of itself, and typically moves a centre by 0.1 eV, or by 0.3 for an early metal's d and 0.7 for a metal's p."}, "notes": ["Our DFT code projects the states on free atoms' orbitals, made orthogonal by Löwdin's method, and our own script averages over energy, so counts and shares are approximate.", "A shell's centre is the mean energy of the middle 80% of its filled states, over all its element's atoms, and its marks are the means around their 10% and 90% points. Its count includes its share of the bonds, so a formally empty shell has one too.", "Energies are from the Fermi level, and states are counted down to −12 eV. A shell may have gaps between its marks, so its centre is a mean and needn't be a level. Weight in a distant band can pull a mark far out, and the centre too.", "Densities of states are of both spins, and are converged to about 5%, except beside narrow peaks and in dips. Those at the Fermi level are averaged over about 0.1 eV, so beside a steep edge they take in its tail.", "The rest of the states lies in shells that aren't named, such as most elements' outer s, or in no orbital, as between the atoms. Most metals' empty p shells aren't projected on, so their neighbours' counts and shares take in part of that weight.", "The empty d shells of Sr and Ca are projected on for the shares, and not for the counts.", "The d shells of Sr and Ca are wide enough to take in part of the neighbours' states, so their weight at the Fermi level can be too high."], "caution": "The crystal's structure or ground state is in some doubt; see the notes after the results.", "structure": {"cell": {"a": 5.901, "b": 4.094, "c": 8.075, "beta": 100.32}, "sites": [["Sr", "2e", 0.205, 0.25, 0.325], ["Ca", "2e", 0.3275, 0.25, 0.851], ["Ni", "2e", 0.9034, 0.25, 0.975]], "relaxed_in": "r²SCAN+rVV10", "starting_structure": "a calculated one from the Alexandria database"}, "values": {"filled_shells": {"Ni 3d": {"electrons_per_atom": 9.1, "centre_eV": -1.61, "lower_mark_eV": -2.4, "upper_mark_eV": -0.7}}, "states_at_the_fermi_level_per_eV_per_atom": 0.7, "mean_states_per_eV_per_atom_in_ranges_from_the_fermi_level": {"−1.5 to 0 eV": 1.36, "−0.3 to 0 eV": 0.61, "0 to 0.3 eV": 0.7, "0 to 1.5 eV": 1.0}, "shares_at_the_fermi_level_percent": {"Ni 3d": 34, "Sr 4d": 28, "Ca 3d": 14, "the rest": 24}, "states_at_the_fermi_level_per_eV_per_atom_of_its_element": {"Sr 4d": 0.58, "Ca 3d": 0.3, "Ni 3d": 0.72}}, "ground_state": {"method": "r²SCAN+rVV10", "program": "our DFT code", "energy_above_hull_meV_per_atom": 44, "magnetic_order": "antiferromagnetic"}, "notes_on_the_results": {"notes": ["Within 1.5 eV of the Fermi level the density of states, per eV and atom and averaged over about 0.1 eV, is highest (2.09) at −1.45 eV. It stays above half of that from −2.53 to −0.43 eV, which reaches beyond those 1.5 eV. Within 1.5 eV of the Fermi level it is lowest (0.56) at −0.20 eV.", "The remaining notes are on the crystal's structure and ground state.", "Only some starts reach its moments, and DFT often gives such a metal moments that the real one lacks, so this one's may not be real."]}, "run_times": {"this_property": ["Our DFT code, r²SCAN+rVV10 single point with density of states, 2 runs (12 atoms, 144 k-points, 896-point k-mesh for the density of states, spin-polarised): 12 to 13 min each on 16 vCPUs (AMD EPYC).", "Of these, the runs added for the analysis of the shells (methods run: r²SCAN+rVV10) used 3.4 vCPU-hours.", "Of these, the runs added for the analysis of the Fermi level (methods run: r²SCAN+rVV10) used 3.1 vCPU-hours.", "A calculation may also rest on runs that weren't added for it."]}}